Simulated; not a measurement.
{"formula": "Nb6PtSn", "space_group": "Pm-3", "property": "magnetic ground state among collinear orders", "method": {"name": "r²SCAN", "program": "dft", "known_error": "On metals with no moment on V to Ni or in an f shell in our tests, it told rightly whether a magnet has a net moment or is an antiferromagnet in 4 of 7, gave moments to 7 of 18 that have no magnetic order, and made weak magnets' moments several times too large. Its competing phases and elements may have used any of our builds. Put on one zero, their energies agreed within 0.13 meV per atom in nine of ten, but about one magnetic run in fifty ended in another state."}, "notes": ["The moments are spins alone, and a site's is that within a sphere whose radius is about 0.4 of its atom's shortest bond.", "The values with spin–orbit coupling rest on a further run, with no atom moved and the spins started along c. All the others leave it out.", "The polarisation is averaged over about 0.1 eV."], "caution": "Some of these results are doubtful; see the notes after them.", "values": {"magnetic_order": "ferromagnetic", "kind_of_order_is_decided_in_this_method": false, "net_moment_μB_per_formula_unit": 1.26, "magnetisation_T": 0.1, "site_moments_μB": {"Nb": 0.11, "Pt": 0.13}, "spin_polarisation_at_fermi_level_percent": 3, "with_spin_orbit": {"net_spin_moment_μB_per_formula_unit": 0.58}, "without_it_on_the_same_k_points": {"net_spin_moment_μB_per_formula_unit": 0.94}, "list_of_orders": [{"order": "parallel spins", "energy_meV_per_magnetic_atom": 0}, {"order": "no moments", "energy_meV_per_magnetic_atom": 0.8}]}, "structure": {"cell": {"a": 5.235}, "sites": [["Nb", "6f", 0.2436, 0, 0.5], ["Pt", "1a", 0, 0, 0], ["Sn", "1b", 0.5, 0.5, 0.5]], "relaxed_in": "r²SCAN", "starting_structure": "a calculated one from the Open Quantum Materials Database"}, "ground_state": {"method": "r²SCAN", "program": "dft", "energy_above_hull_meV_per_atom": 41}, "notes_on_the_results": {"notes": ["By their coarse meshes of k-points, the list's energies can be several meV off.", "The magnetic order is undecided, since the lowest states are too close to rank with confidence. One of them has no moments, and the values are for another. DFT often gives a metal weak moments that the real one lacks, so this one's may not be real.", "This is the lowest state found from seven collinear starts. The list's distances and energies, per Nb or Pt atom, are from rougher runs with fewer k-points, on the structure relaxed from parallel spins. With the two compared states relaxed and with the full k-points, the best other state lies 1.4 meV per Nb or Pt atom higher.", "Its states at the Fermi level have no value with spin–orbit coupling, since the ground state and the further runs with it and without it don't all have the same net moment, which may or may not be the coupling's doing."]}}